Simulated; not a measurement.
{"formula": "Pb5As3O9Cl", "space_group": "P6_3/m", "property": "refractive index and optical absorption", "method": {"name": "r²SCAN by independent particles, moved to HSE06's gap, without excitons, local fields, phonons or spin–orbit coupling", "program": "dft", "known_error": "In our tests on 54 crystals with direct gaps over 1.2 eV, it missed the refractive index measured below the gap by 3% on average, while Abbe numbers were about a quarter too high, and absorption near the edge was often only half the measured."}, "notes": ["If p, d or f levels of Pb form a band edge, spin–orbit coupling mixes them, which can brighten a weak or forbidden transition, though not one that parity forbids, and can shrink the spread between polarisations.", "The onsets share the error of HSE06's gap. In our tests on ten halides of Tl or Pb, HSE06 without spin–orbit coupling missed the measured gap by 0.3 eV on average, either way.", "In our tests on five halides of Tl or Pb, HSE06's gap with the coupling was 0.4 to 1.0 eV narrower than the measured one.", "The remaining notes are on the crystal's structure and ground state.", "The gap in r²SCAN is typically 20 to 30% too narrow, by our tests.", "With spin–orbit coupling a gap in r²SCAN is usually too narrow, so it needn't be nearer the real one than the gap without."], "caution": "Some of these results are doubtful; see the notes after them.", "structure": {"cell": {"a": 10.394, "c": 7.064}, "sites": [["Pb", "4f", "1/3", "2/3", 0.0105], ["Pb", "6h", 0.0387, 0.2666, 0.25], ["As", "6h", 0.0156, 0.6007, 0.25], ["O", "6h", 0.1493, 0.5365, 0.25], ["O", "12i", 0.0954, 0.7243, 0.0603], ["Cl", "2b", 0, 0, 0]], "relaxed_in": "r²SCAN", "starting_structure": "a measured one from the Crystallography Open Database"}, "values": {"refractive_index_at_long_wavelengths": 2.18, "electronic_permittivity": 4.76, "refractive_index_at_589_nm": 2.27, "refractive_index_at_589_nm_by_polarisation": {"across c": 2.26, "along c": 2.28}, "birefringence_at_long_wavelengths": 0.027, "birefringence_at_589_nm": 0.021, "abbe_number": 19, "onset_of_direct_absorption_at_1_per_μm_eV": 3.8, "onset_above_band_gap_eV": 0.15, "onset_of_direct_absorption_at_10_per_μm_eV": 4.28, "direct_absorption_at_589_nm_per_μm": 0, "efficiency_of_an_ideal_solar_cell_0.5_μm_thick_by_direct_absorption_percent": 0.3}, "measured": ["Measured: refractive index 2.285 (finnemanite, single crystal, at 589 nm, along c).", "Measured: refractive index 2.295 (finnemanite, single crystal, at 589 nm, in the basal plane).", "Measured: refractive index 2.3449 (finnemanite, single crystal, at 486 nm, along c).", "Measured: refractive index 2.3634 (finnemanite, single crystal, at 486 nm, in the basal plane).", "Measured: refractive index 2.2651 (finnemanite, single crystal, at 687 nm, in the basal plane).", "Measured: refractive index 2.2594 (finnemanite, single crystal, at 687 nm, along c).", "Measured: size of the birefringence 0.01 (finnemanite, single crystal, at 589 nm)."], "ground_state": {"method": "r²SCAN", "program": "dft", "energy_above_hull_meV_per_atom": 0, "magnetic_order": "none"}, "notes_on_the_results": {"notes": ["Every transition is moved up by 0.61 eV, which makes the least direct gap 3.78 eV, as in HSE06. The band gap in HSE06 is 3.65 eV, and without phonons nothing is absorbed between the two.", "The transition across r²SCAN's least direct gap, at M, is weak: its Kane energy 2|p|²/m is 0.49 eV, as a mean over polarisations (0.74 across c and 0.00 along c). The first transition at that point whose mean Kane energy is 1 eV or more lies 1.01 eV higher.", "Some polarisation reaches 1 per μm at 3.79 eV, and at 4.29 eV all of them do, a spread of 0.51 eV. By axis, it is first reached at 3.79 eV across c and 4.29 eV along c.", "Up to 11 eV, the mean ε₂, smoothed by 0.1 eV, has a peak of 7.4 at 6.5 eV.", "Spin–orbit coupling, which is left out, narrows the least direct gap by 0.24 eV, and may move the onsets by as much.", "The remaining notes are on the crystal's structure and ground state.", "The ground state's band edges weren't searched for again with spin–orbit coupling, so its gap with that may be too wide."]}, "run_times": {"this_property": ["HSE06 single point with band energies (36 atoms, 12 k-points, bands at 5 k-points): 63 s on 16 vCPUs (AMD EPYC).", "r²SCAN single point with independent-particle optics (36 atoms, 36 k-points, 306 bands, k·p interpolation between the k-points): 2.5 min on 4 vCPUs (AMD EPYC).", "r²SCAN single point with independent-particle optics (36 atoms, 36 k-points, 1 k-point for the optics, 63 empty bands): 48 s on 4 vCPUs (AMD EPYC).", "Together these used 30 vCPU-minutes."]}}